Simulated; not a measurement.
{"formula": "KC4O2F2", "space_group": "P2/c", "property": "orbital make-up of the electronic states", "method": {"name": "r²SCAN, with Löwdin's projections of the states", "program": "our DFT code", "known_error": "In our tests on 61 crystals, our DFT code and VASP agreed within 0.05 eV on a centre and 1 point on a share nine times in ten, but another choice of orbitals often changes a share by 10 to 60% of itself, and typically moves a centre by 0.1 eV, or by 0.3 for an early metal's d and 0.7 for a metal's p."}, "notes": ["Our DFT code projects the states on free atoms' orbitals, made orthogonal by Löwdin's method, and our own script averages over energy, so counts and shares are approximate.", "A shell's centre is the mean energy of the middle 80% of its filled states, over all its element's atoms, and its marks are the means around their 10% and 90% points. Its count includes its share of the bonds, so a formally empty shell has one too.", "Energies are from the valence-band top, and states are counted down to −12 eV, or −17 for K 3p. A shell may have gaps between its marks, so its centre is a mean and needn't be a level. Weight in a distant band can pull a mark far out, and the centre too.", "The shares of the highest filled and the lowest empty state are means over any states that are degenerate with them. Those within 0.3 eV can differ, since a flatter band nearby can outweigh that state.", "The rest of the states lies in shells that aren't named, such as most elements' outer s, or in no orbital, as between the atoms. At the lowest empty state it is so large that the named shells are a poor description. Most metals' empty p shells aren't projected on, so their neighbours' counts and shares take in part of that weight.", "The remaining notes are on the crystal's structure and ground state.", "The gap in r²SCAN is typically 20 to 30% too narrow, by our tests."], "caution": "Some of these results are doubtful; see the notes after them.", "structure": {"cell": {"a": 7.166, "b": 10.831, "c": 7.077, "beta": 111.64}, "sites": [["K", "4g", 0.2372, 0.1129, 0.0284], ["C", "4g", 0.3039, 0.175, 0.5708], ["C", "4g", 0.3144, 0.4058, 0.5967], ["C", "4g", 0.4058, 0.4826, 0.1734], ["C", "4g", 0.4061, 0.2942, 0.6706], ["O", "4g", 0.1663, 0.1339, 0.6226], ["O", "4g", 0.368, 0.1274, 0.445], ["F", "4g", 0.1358, 0.4085, 0.4434], ["F", "4g", 0.3157, 0.3757, 0.0985]], "relaxed_in": "r²SCAN", "starting_structure": "a calculated one from the Materials Cloud three-dimensional crystals database, as copied in the data set Massive Atomic Diversity"}, "values": {"filled_shells": {"K 3p": {"electrons_per_atom": 6.0, "centre_eV": -11.51, "lower_mark_eV": -11.7, "upper_mark_eV": -11.4}, "C 2p": {"electrons_per_atom": 2.3, "centre_eV": -5.74, "lower_mark_eV": -10.5, "upper_mark_eV": -0.7}, "O 2p": {"electrons_per_atom": 4.8, "centre_eV": -2.76, "lower_mark_eV": -6.4, "upper_mark_eV": -0.4}, "F 2p": {"electrons_per_atom": 5.3, "centre_eV": -6.26, "lower_mark_eV": -9.6, "upper_mark_eV": -3.5}}, "shares_within_0.3_eV_of_the_valence_band_top_percent": {"O 2p": 49, "C 2p": 41, "F 2p": 9, "the rest": 1}, "shares_within_0.3_eV_of_the_conduction_band_bottom_percent": {"C 2p": 80, "O 2p": 6, "F 2p": 5, "the rest": 8}, "shares_of_the_highest_filled_state_percent": {"O 2p": 53, "C 2p": 39, "F 2p": 6, "the rest": 1}, "shares_of_the_lowest_empty_state_percent": {"C 2p": 34, "F 2p": 11, "O 2p": 1, "the rest": 54}}, "ground_state": {"method": "r²SCAN", "program": "our DFT code", "energy_above_hull_meV_per_atom": 255, "magnetic_order": "none"}, "notes_on_the_results": {"notes": ["What a shell has below the lowest energy that is counted, as in the 2s bands of N, O and F, is left out, so its count can be short. That limit may run through a band here, so the marks and centres of C 2p may depend on it.", "The highest energy at which K 3p holds most of the states is −11.38 eV, with no empty range between that and the next filled states."]}, "run_times": {"this_property": ["Our DFT code, r²SCAN single point with density of states (36 atoms, 48 k-points, 405-point k-mesh for the density of states): 53 s on 16 vCPUs (AMD EPYC)."]}}